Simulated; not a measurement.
{"formula": "La4P3Se", "space_group": "Cmmm", "property": "Bader charges", "method": {"name": "r²SCAN+rVV10, with Bader's analysis of the density", "program": "our DFT code", "known_error": "In our tests on over 100 crystals, our DFT code's and VASP's mean charges of an element differed by 0.01 e in the median, and by about 0.3 e at most, in perchlorates, where our DFT code's match a calculation with all the electrons."}, "notes": ["A Bader charge is not an oxidation state: in a salt it's usually smaller, and in an alloy it also counts how the atoms share the space.", "Our own script averages the atoms' charges, and gives any maximum of the density on a bond between two like atoms of a non-metal or metalloid to those atoms.", "Electrons between the atoms, as in an electride, count as an atom's unless the density has a maximum there."], "structure": {"cell": {"a": 8.572, "b": 12.107, "c": 4.274}, "sites": [["La", "4g", 0.2591, 0, 0], ["La", "4j", 0, 0.2541, 0.5], ["P", "2c", 0.5, 0, 0.5], ["P", "4e", 0.25, 0.25, 0], ["Se", "2d", 0, 0, 0.5]], "relaxed_in": "r²SCAN+rVV10", "starting_structure": "a calculated one from the Alexandria database"}, "values": {"mean_charges_e": {"La": 1.68, "P": -1.78, "Se": -1.39}, "mean_basin_volumes_Å3": {"La": 22.6, "P": 32.8, "Se": 33.0}}, "ground_state": {"method": "r²SCAN+rVV10", "program": "our DFT code", "energy_above_hull_meV_per_atom": 0, "magnetic_order": "none"}, "run_times": {"this_property": ["Our DFT code, r²SCAN+rVV10 single point with Bader charges (8 atoms, 384 k-points): 33 s on 4 vCPUs (AMD EPYC)."]}}